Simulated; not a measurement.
{"formula": "TaPtGa", "space_group": "F-43m", "property": "self-trapping of a carrier as a small polaron", "of": {"carrier": "electron"}, "method": {"name": "r²SCAN supercell at one k-point, searched from several distortions in PBEsol, with the carrier's self-interaction avoided by taking its energy from an orbital of the distorted, neutral cell and its forces from a run with a twentieth of it", "program": "VASP 6.6.1, with our DFT code for the permittivities", "known_error": "In 34 cases in oxides and halides, of which only three were free holes, it agreed with measurement on whether a carrier traps itself."}, "notes": ["A starting distortion around a single atom was calculated for Ta and Pt, and for no other element.", "The values leave out spin–orbit coupling.", "The remaining notes are on the crystal's structure and ground state.", "In an intermetallic compound, boride, carbide or silicide of a transition metal, the gap in r²SCAN can be too wide as well as too narrow.", "With spin–orbit coupling a gap in r²SCAN is usually too narrow, so it needn't be nearer the real one than the gap without."], "structure": {"cell": {"a": 6.018}, "sites": [["Ta", "4a", 0, 0, 0], ["Pt", "4c", 0.25, 0.25, 0.25], ["Ga", "4b", 0.5, 0.5, 0.5]], "relaxed_in": "r²SCAN", "starting_structure": "a calculated one from the Open Quantum Materials Database"}, "values": {"trapping_energy_eV": 0.0}, "ground_state": {"method": "r²SCAN", "program": "our DFT code", "energy_above_hull_meV_per_atom": 0, "magnetic_order": "none"}, "notes_on_the_results": {"notes": ["The supercell has 48 atoms, and its images lie 10.4 Å apart. In that cell, at one mean-value k-point, away from Γ, VASP relaxed two starting distortions with PBEsol, in which none bound the electron, and then the likeliest of them with r²SCAN. In r²SCAN, at that k-point, the undistorted cell's lowest empty orbital is 89% on Ta and 6% on Pt, counting only what lies within spheres about the atoms, which would miss much of it if it is s-like.", "No self-trapped electron was found. From the likeliest starting structure it spread too far to count as localised in both functionals, even when the forces that it exerts on the atoms were artificially increased. So the trapping energy is given as 0. A large polaron, wider than the cell, isn't ruled out."]}, "run_times": {"this_property": ["Our DFT code, r²SCAN single point (3 atoms, 6×6×6 k-mesh): 5 s on 4 vCPUs (Intel Xeon).", "Our DFT code, r²SCAN DFPT Γ-point phonons, permittivity and Born charges with their ground state (3 atoms, 432 k-points, 1,024-point k-mesh for the density and further k-points of its own for the field's response): 24 s on 4 vCPUs (AMD EPYC)."]}}